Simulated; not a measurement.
{"formula": "Zn2MnS3", "space_group": "Cc", "property": "magnetic ground state among collinear orders", "method": {"name": "r²SCAN", "program": "dft", "known_error": "On insulators without a U in our tests, it told rightly whether a magnet has a net moment or is an antiferromagnet in 124 of 135, missed measured ordered moments by 0.4 μB on average, and gave an order to 9 of 22 that really have none. Its competing phases and elements may have used one too. Put on one zero, their energies agreed within 0.13 meV per atom in nine of ten, but about one magnetic run in fifty ended in another state."}, "notes": ["The moments are spins alone, and a site's is that within a sphere whose radius is about 0.4 of its atom's shortest bond."], "caution": "Some of these results are doubtful; see the notes after them.", "values": {"magnetic_order": "antiferromagnetic", "kind_of_order_is_decided_in_this_method": true, "net_moment_μB_per_formula_unit": 0.0, "site_moments_μB": {"Mn": [4.15, -4.15]}, "list_of_orders": [{"order": "the ground state's order (spins opposed in all of the Mn–Mn pairs at 3.88 Å, half at 5.44 Å, half at 6.66 Å and 2/5 at 6.69 Å)", "energy_meV_per_magnetic_atom": -60}, {"order": "spins opposed in all of the Mn–Mn pairs at 3.88 Å, none at 5.44 Å, none at 6.66 Å and 3/5 at 6.69 Å", "energy_meV_per_magnetic_atom": -58}, {"order": "spins opposed in all of the Mn–Mn pairs at 3.88 Å, all at 5.44 Å, all at 6.66 Å and 1/5 at 6.69 Å", "energy_meV_per_magnetic_atom": -58}, {"order": "spins opposed in half of the Mn–Mn pairs at 3.88 Å, half at 5.44 Å, half at 6.66 Å and 7/10 at 6.69 Å", "energy_meV_per_magnetic_atom": -32}, {"order": "parallel spins", "energy_meV_per_magnetic_atom": 0}]}, "structure": {"cell": {"a": 6.68, "b": 11.579, "c": 6.645, "beta": 109.29}, "sites": [["Zn", "4a", 0.0001, 0.0836, -0.0002], ["Zn", "4a", 0, 0.2475, 0.5], ["Mn", "4a", 0.501, 0.083, 0.4997], ["S", "4a", 0.1185, 0.0822, 0.3723], ["S", "4a", 0.1286, 0.2463, 0.8732], ["S", "4a", 0.1298, 0.412, 0.3804]], "relaxed_in": "r²SCAN", "starting_structure": "a calculated one from the Alexandria database"}, "ground_state": {"method": "r²SCAN", "program": "dft", "energy_above_hull_meV_per_atom": 13}, "notes_on_the_results": {"notes": ["By their coarse meshes of k-points, the list's energies can be several meV off.", "Spins are opposed in all of the Mn–Mn pairs at 3.84 Å and in half at 5.46 Å. The spins form alternating (1 1 −2) layers, 3.1 Å apart.", "This is the lowest state found from ten collinear starts. The list's distances and energies, per Mn, are from rougher runs with fewer k-points, on the structure relaxed from parallel spins. With the two compared states relaxed and with the full k-points, this state lies 63 meV per Mn below parallel spins. The list leaves out further states, from −31 up.", "Without a U, the gap in r²SCAN of a compound with moments on an open d shell can be several times too narrow."]}}